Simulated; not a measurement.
{"formula": "Ba8V7O22", "space_group": "C2/m", "property": "surface energy and band edges", "of": {"face": "(0 0 1)", "termination": "Ba, with O at 0.47 Å beneath it as cut"}, "method": {"name": "r²SCAN+U (U = 1 eV on V) on a slab, with HSE06 for the band edges that are marked so", "program": "dft", "known_error": "Magnets with a gap are untested, and on ten faces of other crystals ionisation energies were on average 0.8 eV too low in r²SCAN and 0.4 eV off in HSE06, and up to 1.7 and 1.1 too low. No slab in those tests had a U."}, "notes": ["The slab was started in the crystal's magnetic order, and no other was tried at the face.", "The moments are sizes, for each element's outermost atoms, however deep those lie. Each is within a sphere whose radius is about 0.4 of its atom's shortest bond, so a change in that bond at the face changes the value by that alone.", "The cut breaks 20.7 Ba–O (2.77 to 2.85 Å) bonds per nm², for the two new faces together.", "In the slab's middle, the orbitals that have a U started from the crystal's own filling. Near its faces they went on from a thinner slab's, which had started from that too. The free atoms were slightly shaken. The outer ions' other fillings weren't searched, and one may lie lower.", "The slab is bare and stoichiometric. A learned potential (PET-OMat) chose its cut and starting positions, from which r²SCAN+U relaxed it, with its middle held. A reconstruction may have been missed.", "The remaining notes are on the crystal's structure and ground state.", "In our tests on oxides, the gap in r²SCAN with a U missed measured ones by 0.5 eV on average, and was about as often too wide as too narrow.", "r²SCAN+U can choose the wrong magnetic order, or give one to a crystal that really has none.", "With a U, an order of the d orbitals can distort a crystal far more than it really does."], "caution": "Some of these results are doubtful; see the notes after them.", "structure": {"cell": {"a": 10.033, "b": 5.775, "c": 19.443, "beta": 100.34}, "sites": [["Ba", "4i", 0.1198, 0, 0.3157], ["Ba", "4i", 0.1808, 0, 0.5435], ["Ba", "4i", 0.3171, 0, 0.9526], ["Ba", "4i", 0.391, 0, 0.1674], ["V", "2a", 0, 0, 0], ["V", "4i", 0.046, 0, 0.1339], ["V", "4i", 0.2549, 0, 0.7679], ["V", "4i", 0.4626, 0, 0.3963], ["O", "4i", 0.0992, 0, 0.7998], ["O", "4i", 0.1713, 0, 0.0615], ["O", "4i", 0.2558, 0, 0.68], ["O", "4i", 0.3174, 0, 0.4317], ["O", "4i", 0.4113, 0, 0.3083], ["O", "8j", 0.0532, 0.2258, 0.934], ["O", "8j", 0.0545, 0.2561, 0.4241], ["O", "8j", 0.1495, 0.2509, 0.1921]], "relaxed_in": "r²SCAN+U (U = 1 eV on V)", "starting_structure": "a measured one from the Crystallography Open Database", "slab": {"atoms": 148, "thickness_A": 38.3, "surface_cell": {"a": 5.78, "b": 10.03, "gamma": 90.0}}}, "values": {"surface_energy_J_per_m2": 0.54, "ionisation_energy_eV": 1.67, "electron_affinity_eV": 1.1, "ionisation_energy_hse06_eV": 2.66, "electron_affinity_hse06_eV": 0.68, "gap_at_face_eV": 0.57, "tensile_surface_stress_averaged_over_directions_N_per_m": 0.5, "outer_atoms_move_out_from_slab_middle_A": {"Ba": -0.15}, "moment_within_spheres_of_topmost_atoms_μB": {"V": 0.0}, "their_moment_within_spheres_in_the_crystal_μB": {"V": 0.0}}, "ground_state": {"method": "r²SCAN+U", "program": "dft", "energy_above_hull_meV_per_atom": 0, "magnetic_order": "ferromagnetic", "kind_of_order_is_decided_in_this_method": false}, "notes_on_the_results": {"notes": ["The ionisation energy lies outside the usual range, so it may be wrong.", "In HSE06 the crystal and the slab may have their open shells in different states, so its band edges are less sure.", "The remaining notes are on the crystal's structure and ground state.", "The crystal's relaxation began in space group R-3m with 37 atoms in the primitive cell, and didn't keep that symmetry.", "The lowest calculated mixture of competing phases rests on the fitted energy of V, with which that metal's compounds are usually off by 0.1 eV for each of its atoms, and seldom by over 0.3. Alloys and other metal-rich compounds of V are left out in r²SCAN+U, and one of them might lower the mixture.", "The magnetic order is undecided, since the lowest states are too close to rank with confidence.", "The gap depends on the order: in r²SCAN+U and on the same k-points, another state, with opposed spins and no net moment, has a gap that is 0.06 eV wider."]}, "run_times": {"this_property": ["The learned potential PET-OMat, first guess at the structure, which DFT may not use (74 atoms): 15 s on 4 vCPUs (AMD EPYC).", "The learned potential PET-OMat, screening and relaxations of candidate slabs, 6 runs: from 8 s (at most 96 atoms) to 8.2 min (at most 200 atoms, 3 faces) on 16 vCPUs (AMD EPYC), summing to 24 min.", "r²SCAN+U relaxation in a fixed cell, 4 runs (74 atoms, spin-polarised): from 5.1 min (12 k-points, cell with vacuum, 7 steps) to 11 min (40 k-points, 7 steps) on 16 vCPUs (AMD EPYC), summing to 33 min.", "r²SCAN+U relaxation in a fixed cell, 4 runs (spin-polarised, cell with vacuum): from 8.9 min (148 atoms, 12 k-points, 7 steps) to 49 min (222 atoms, 8 k-points, 9 steps) on 32 vCPUs, summing to 82 min.", "r²SCAN+U single point, 7 runs (spin-polarised): from 50 s (74 atoms, 6 k-points, cell with vacuum) to 9.5 min (148 atoms, 10 k-points, cell with vacuum) on 16 vCPUs, summing to 27 min.", "r²SCAN+U single point, 2 runs (10 k-points, spin-polarised, cell with vacuum): 5.0 min (148 atoms) and 12 min (222 atoms) on 32 vCPUs (AMD EPYC).", "r²SCAN+U single point with band energies, 3 runs (spin-polarised): from 19 s (37 atoms, 16 k-points, bands at 1 k-point) to 21 min (148 atoms, 15 k-points, bands at 22 k-points, cell with vacuum) on 16 vCPUs (AMD EPYC), summing to 21 min.", "r²SCAN+U single point with band energies (222 atoms, 10 k-points, bands at 14 k-points, spin-polarised, cell with vacuum): 22 min on 32 vCPUs (AMD EPYC).", "HSE06 single point with band energies, 2 runs (37 atoms, 16 k-points, bands at 5 k-points, spin-polarised): 10 to 15 min each on 32 vCPUs (AMD EPYC).", "PBEsol+U single point, 2 runs (37 atoms, 9 k-points, spin-polarised): 22 to 26 s each on 4 vCPUs (AMD EPYC).", "PBEsol+U search for the lowest filling of the orbitals (37 atoms, 9 k-points, spin-polarised, light settings): 6.1 min on 4 vCPUs (AMD EPYC).", "HSE06 single point, with its SCF unconverged (74 atoms, 6 k-points, spin-polarised, cell with vacuum): 9.1 min on 32 vCPUs (AMD EPYC).", "HSE06 single point (74 atoms, 6 k-points, spin-polarised, cell with vacuum): 1.9 h on 32 vCPUs (AMD EPYC).", "Together these used 173 vCPU-hours.", "These runs were for 3 cuts of its faces together."]}}